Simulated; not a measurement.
{"formula": "Sr2Pd4PtGe3", "space_group": "P-4m2", "property": "plasma frequency and Fermi velocity", "method": {"name": "r²SCAN", "program": "The DFT code and BoltzTraP2 26.3.1", "known_error": "In our tests on 28 metals, its plasma frequencies missed the measured ones by 13% in the median and were mostly too high, most of all in the magnets Fe and FeSn, at 1.7 and 2.6 times the measured."}, "notes": ["BoltzTraP2 interpolated the bands from 252 irreducible k-points. The sums over the Fermi surface are at 300 K, without spin–orbit coupling. The plasma frequency is Drude's, unscreened. All electrons are taken to have one mean free path λ, which isn't calculated. Correlations that make electrons heavier are left out."], "structure": {"cell": {"a": 4.365, "c": 10.381}, "sites": [["Sr", "2g", 0, 0.5, 0.258], ["Pd", "1a", 0, 0, 0], ["Pd", "1b", 0.5, 0.5, 0], ["Pd", "2g", 0, 0.5, 0.6448], ["Pt", "1c", 0.5, 0.5, 0.5], ["Ge", "1d", 0, 0, 0.5], ["Ge", "2g", 0, 0.5, 0.8801]], "relaxed_in": "r²SCAN", "starting_structure": "a calculated one from the Alexandria database"}, "values": {"plasma_frequency_eV": 4.68, "rms_fermi_velocity_1e5_m_per_s": 5.4, "resistivity_times_mean_free_path_1e-16_ohm_m2": 12.5, "lowest_plasma_frequency_eV": 3.27, "highest_plasma_frequency_eV": 5.24, "resistivity_times_mean_free_path_along_best_axis_1e-16_ohm_m2": 10.3, "resistivity_times_mean_free_path_along_worst_axis_1e-16_ohm_m2": 22.0}, "ground_state": {"method": "r²SCAN", "program": "dft", "energy_above_hull_meV_per_atom": 112, "magnetic_order": "none"}, "notes_on_the_results": {"notes": ["The plasma frequency is 5.24 eV in the ab plane and 3.27 along c, with a root mean square of 4.68. On their own k-mesh, these sums have 0.57 states per eV and atom at the Fermi level.", "The resistivity times λ is 10.3 × 10⁻¹⁶ Ω m² in the ab plane and 22.0 along c, with a harmonic mean of 12.5."]}, "run_times": {"this_property": ["r²SCAN single point with band energies (10 atoms, 256 k-points, bands at 50 k-points): 29 s on 4 vCPUs (AMD EPYC).", "r²SCAN single point with band energies, 4 runs (10 atoms, 256 k-points): from 16 s (bands at 115 k-points) to 29 s (bands at 320 k-points) on 16 vCPUs (AMD EPYC), summing to 96 s.", "BoltzTraP2, band interpolation and Boltzmann transport, 3 runs (10 atoms, 8 bands): from 5 s (50 irreducible k-points) to 6 s (252 irreducible k-points) on 4 vCPUs (AMD EPYC), summing to 16 s.", "Together these used 29 vCPU-minutes."]}}